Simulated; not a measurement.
{"formula": "Na2Fe(SO4)2·4H2O", "space_group": "P2_1/c", "property": "band gap and magnetic moments under pressure", "method": {"name": "r²SCAN+U (U = 2.5 eV on Fe), from cells of slightly less and more volume with the shape and atoms relaxed, at 0 K", "program": "dft", "known_error": "In our tests of r²SCAN on nine mostly stiff crystals without moments, the gap's dE/d ln V was on average 1.0 eV from the measured one and its dE/dP 7 meV per GPa, though a soft crystal's error per GPa can be many times that, and those tests say nothing of a magnet's slopes."}, "notes": ["The remaining notes are on the crystal's structure and ground state.", "In our tests on oxides, the gap in r²SCAN with a U missed measured ones by 0.5 eV on average, and was about as often too wide as too narrow.", "r²SCAN+U can choose the wrong magnetic order, or give one to a crystal that really has none."], "caution": "The crystal's structure or ground state is in some doubt; see the notes after the results.", "values": {"gap_slope_with_pressure_meV_per_GPa": -28.2, "gap_slope_with_log_volume_eV": 1.04, "least_direct_gap_slope_with_log_volume_eV": 1.01, "log_moment_slope_with_log_volume": -0.01, "hydrostatic_bulk_modulus_GPa": 36.9}, "structure": {"cell": {"a": 5.493, "b": 8.238, "c": 11.145, "beta": 99.56}, "sites": [["Na", "4e", 0.1202, 0.0722, 0.3642], ["Fe", "2a", 0, 0, 0], ["H", "4e", 0.2239, 0.6372, 0.339], ["H", "4e", 0.233, 0.0524, 0.8133], ["H", "4e", 0.2456, 0.7209, 0.0156], ["H", "4e", 0.3302, 0.7034, 0.6414], ["S", "4e", 0.376, 0.2138, 0.6345], ["O", "4e", 0.1256, 0.5371, 0.331], ["O", "4e", 0.1833, 0.7189, 0.5798], ["O", "4e", 0.2102, 0.0861, 0.5777], ["O", "4e", 0.3211, 0.1291, 0.0703], ["O", "4e", 0.3532, 0.2319, 0.7654], ["O", "4e", 0.3615, 0.6725, 0.8713]], "relaxed_in": "r²SCAN+U (U = 2.5 eV on Fe)", "starting_structure": "a measured one from the Crystallography Open Database"}, "ground_state": {"method": "r²SCAN+U", "program": "dft", "energy_above_hull_meV_per_atom": 0, "band_gap_eV": 3.67, "magnetic_order": "ferromagnetic", "kind_of_order_is_decided_in_this_method": false}, "notes_on_the_results": {"notes": ["With 2% less and more volume (steps of 0.02 in ln V), and the shape and atoms relaxed, in the same magnetic order, the pressure changes by +0.79 and −0.69 GPa, which is a bulk modulus of 36.9 GPa. Each 1% of volume changes a by 0.33%, b by 0.41% and c by 0.27%, and the angles too.", "The r²SCAN+U gap changes by −21 meV when squeezed and by +21 meV when stretched, so dE/d ln V is 1.04 eV and dE/dP is −28.2 meV per GPa.", "The least direct gap changes by −20 meV when squeezed and by +20 meV when stretched, so its dE/d ln V is 1.01 eV and its dE/dP is −27.4 meV per GPa.", "The integral of the spin density's size, which is 0.16 μB per atom, changes by +0.01% when squeezed and by −0.01% when stretched, so d ln m/d ln V is −0.01. The net moment doesn't change.", "The remaining notes are on the crystal's structure and ground state.", "The magnetic order is undecided, since the lowest states are too close to rank with confidence."]}, "run_times": {"this_property": ["r²SCAN+U relaxation in a fixed cell, 7 runs (50 atoms, 84 k-points, spin-polarised): from 77 s (2 steps) to 2.5 min (7 steps) on 16 vCPUs (AMD EPYC), summing to 14 min.", "r²SCAN+U single point with band energies, 3 runs (50 atoms, 84 k-points, spin-polarised): from 42 s to 59 s (both of those: bands at 28 k-points) on 16 vCPUs (AMD EPYC), summing to 2.5 min.", "Together these used 4.4 vCPU-hours."]}}